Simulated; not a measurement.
{"formula": "ScAg2Bi", "space_group": "P4/mmm", "property": "optical response and colour of a metal", "method": {"name": "r²SCAN", "program": "dft", "known_error": "In our tests on 21 metals, its reflectance near 633 nm missed the measured one by 4 percentage points in the median, but by 19 to 28 in copper, TiN and AuAl₂, and in an earlier test by 38 in VN."}, "notes": ["The spectrum is that of independent particles, without local fields or spin–orbit coupling. The free electrons' damping isn't calculated, but taken as 0.1 eV. The transitions between bands are smeared by 0.1 eV, and their lifetimes, which would smooth peaks and dips, are left out.", "A reflectance is a flat surface's at normal incidence, and the colour is that of its mirror reflection in daylight. They and ε are means over polarisations. The film is free-standing and has that mean ε, and the sunlight is AM1.5G. The sphere is far smaller than the wavelength, and a value for a range is a mean over photon energy.", "r²SCAN puts the filled d bands of Ag too high, so any transitions from them begin too low, in a true metal by some tenths of an eV.", "The lowest plasmon is taken as the first energy at which ε₁ rises through zero with an ε₂ under 2, or under 5 if that zero is sharp. The strongest peak of energy loss can lie far higher. Over 8 eV ε₁ often grazes zero, so the plasmon can be many eV wide, and another zero could have counted. Its energy hasn't been tested against measurement."], "structure": {"cell": {"a": 4.183, "c": 4.855}, "sites": [["Sc", "1a", 0, 0, 0], ["Ag", "2e", 0, 0.5, 0.5], ["Bi", "1c", 0.5, 0.5, 0]], "relaxed_in": "r²SCAN", "starting_structure": "a calculated one from the Alexandria database"}, "values": {"unscreened_plasma_energy_of_free_electrons_eV": 4.09, "least_unscreened_plasma_energy_over_polarisations_eV": 3.06, "polarisation_of_plasmon_and_onset": "across c", "lowest_plasmon_eV": 11.85, "interband_onset_eV": null, "reflectance_percent": {"450 nm": 52, "550 nm": 52, "633 nm": 55, "650 nm": 55}, "permittivity_at_633_nm": {"ε1": -3.1, "ε2": 21}, "interband_ε2": {"0.5 eV": 29, "0.75 eV": 26, "1 eV": 25, "1.25 eV": 26, "1.5 eV": 31, "2 eV": 20, "3 eV": 14, "5 eV": 8.1}, "plasmonic_quality_−ε1/ε2_at_633_nm": 0.14, "colour_CIELAB": {"L*": 78, "a*": 2, "b*": 1, "C*": 2}, "sunlight_absorbed_by_an_opaque_piece_percent": 43, "daylight_through_a_10_nm_film_percent": 25, "width_of_hyperbolic_range_eV": 0.0, "absorption_of_a_small_sphere_in_water_um2_per_um3": {"400 to 700 nm": 15, "700 to 1350 nm": 5.5}, "mean_interband_ε2_from_800_to_2500_nm": 27}, "ground_state": {"method": "r²SCAN", "program": "dft", "energy_above_hull_meV_per_atom": 154, "magnetic_order": "none"}, "notes_on_the_results": {"notes": ["The free electrons' plasma energy is 4.09 eV (4.5 across c and 3.1 along c). The plasmon is given for light polarised across c, where the crystal conducts best. That polarisation's ε₁ first rises through zero at 1.78 eV, but with an ε₂ of 16 that is too damped to count as a plasmon. The lowest zero that is sharp, or has little loss, is the plasmon at 11.85 eV.", "Up to 8 eV, the mean ε₂ of the transitions between bands has local peaks of 31 at 1.4 eV and 9.4 at 4.8 eV. For light polarised across c, the ε₂ of the transitions between bands is already over 1 at 0.3 eV, the lowest energy that is looked at, so no onset is given. A clear window, in which it stays under 1 just above the plasmon, is looked for only where the plasmon lies under 5 eV.", "At 633 nm, by axis, ε is 0.74 + 16i across c and −11 + 33i along c. Depending on the polarisation, it reflects 49% across c and 68% along c, a contrast of 19 points.", "Between 0.5 and 5 eV, a small sphere of it in water absorbs with its most prominent peak at 4.30 eV, where its cross-section for each volume is 68 μm² per μm³ and ε is −2.9 + 4.1i for the polarisation that absorbs most. The sphere's plasmon needs ε₁ near −3.5 and a small ε₂.", "From 0.48 eV to 1.73 eV, ε₁ is negative for one polarisation and positive for another, and that is the widest of several such stretches. But to count as hyperbolic it has to be larger in size than ε₂ in both, and no such range is 0.05 eV wide. Within that stretch it comes nearest at 0.58 eV, where ε is −39 + 45i across c and 14 + 16i along c."]}, "run_times": {"this_property": ["r²SCAN single point with independent-particle optics (4 atoms, 720 k-points, 180-point k-mesh for the optics, 64 bands, k·p interpolation between the k-points): 22 s on 4 vCPUs (AMD EPYC)."]}}